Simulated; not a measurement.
{"formula": "Li2UNpN4", "space_group": "I-4m2", "property": "orbital make-up of the electronic states", "method": {"name": "r²SCAN, with Löwdin's projections of the states", "program": "our DFT code", "known_error": "In our tests on 61 crystals, our DFT code and VASP agreed within 0.05 eV on a centre and 1 point on a share nine times in ten, but another choice of orbitals often changes a share by 10 to 60% of itself, and typically moves a centre by 0.1 eV, or by 0.3 for an early metal's d and 0.7 for a metal's p."}, "notes": ["Our DFT code projects the states on free atoms' orbitals, made orthogonal by Löwdin's method, and our own script averages over energy, so counts and shares are approximate.", "A shell's centre is the mean energy of the middle 80% of its filled states, over all its element's atoms, and its marks are the means around their 10% and 90% points. Its count includes its share of the bonds, so a formally empty shell has one too.", "What a shell has below the lowest energy that is counted, as in the 2s bands of N, O and F, is left out, so its count can be short.", "Energies are from the valence-band top, and states are counted down to −12 eV. A shell may have gaps between its marks, so its centre is a mean and needn't be a level. Weight in a distant band can pull a mark far out, and the centre too.", "In reality the 5f states of U and Np are much changed by spin–orbit coupling and by correlation, which are left out, so their figures are only a rough guide.", "The shares of the highest filled and the lowest empty state are means over any states that are degenerate with them. Those within 0.3 eV can differ, since a flatter band nearby can outweigh that state.", "The rest of the states lies in shells that aren't named, such as most elements' outer s, or in no orbital, as between the atoms. Most metals' empty p shells aren't projected on, so their neighbours' counts and shares take in part of that weight.", "The d shells of U and Np are wide enough to take in part of the neighbours' states, so their weight in the filled states can be too high.", "The remaining notes are on the crystal's structure and ground state.", "A partly filled 5f shell has several states in r²SCAN, and a calculation can end in one that is up to 0.1 eV per atom above the lowest, with another gap and another ranking of the magnetic orders. In our tests against measurement, r²SCAN bound U₂N₃ too strongly, by 0.12 to 0.15 eV per atom, though it had UN's formation energy right.", "The ground state's moments on neptunium are the spins alone, without the orbital moments that spin–orbit coupling brings. The real moments on neptunium, and their order, may be quite different, or they may vanish.", "r²SCAN can choose the wrong magnetic order, or give one to a crystal that really has none."], "structure": {"cell": {"a": 4.348, "c": 11.269}, "sites": [["Li", "2a", 0, 0, 0], ["Li", "2c", 0, 0.5, 0.25], ["U", "2b", 0, 0, 0.5], ["Np", "2d", 0, 0.5, 0.75], ["N", "4e", 0, 0, 0.3048], ["N", "4f", 0, 0.5, 0.532]], "relaxed_in": "r²SCAN", "starting_structure": "a calculated one from the Alexandria database"}, "values": {"filled_shells": {"U 6d": {"electrons_per_atom": 2.0, "centre_eV": -3.98, "lower_mark_eV": -4.9, "upper_mark_eV": -2.4}, "U 5f": {"electrons_per_atom": 2.6, "centre_eV": -2.39, "lower_mark_eV": -3.9, "upper_mark_eV": -0.9}, "Np 6d": {"electrons_per_atom": 1.8, "centre_eV": -3.6, "lower_mark_eV": -5.2, "upper_mark_eV": -2.1}, "Np 5f": {"electrons_per_atom": 3.8, "centre_eV": -0.99, "lower_mark_eV": -3.1, "upper_mark_eV": -0.2}, "N 2p": {"electrons_per_atom": 3.8, "centre_eV": -3.07, "lower_mark_eV": -4.5, "upper_mark_eV": -1.8}}, "shares_within_0.3_eV_of_the_valence_band_top_percent": {"Np 5f": 76, "U 5f": 9, "N 2p": 9, "Np 6d": 1, "U 6d": 1, "the rest": 3}, "shares_within_0.3_eV_of_the_conduction_band_bottom_percent": {"U 5f": 77, "Np 5f": 17, "Np 6d": 2, "U 6d": 1, "N 2p": 1, "the rest": 1}, "shares_of_the_highest_filled_state_percent": {"Np 5f": 81, "N 2p": 10, "Np 6d": 3, "the rest": 5}, "shares_of_the_lowest_empty_state_percent": {"U 5f": 85, "Np 5f": 9, "Np 6d": 2, "U 6d": 1, "N 2p": 1, "the rest": 2}, "other_spins_edge_below_the_valence_band_top_eV": 0.98, "other_spins_edge_above_the_conduction_band_bottom_eV": 0.08, "top_and_bottom_have_opposite_spins": false}, "ground_state": {"method": "r²SCAN", "program": "our DFT code", "energy_above_hull_meV_per_atom": null, "magnetic_order": "ferromagnetic"}, "notes_on_the_results": {"notes": ["The remaining notes are on the crystal's structure and ground state.", "r²SCAN puts the filled 5f levels of neptunium too high and the empty ones too low, so the real gap may be much wider than r²SCAN's. Spin–orbit coupling, which is left out, splits the 5f bands of uranium and neptunium, and may change the band gap markedly.", "The gap can differ in other magnetic orders that lie close in energy.", "The f electrons can settle in several states here, and a plain start needn't reach the lowest. So after a first relaxation and search of the magnetic orders, our DFT code searched for it, on coarse settings and with no symmetry imposed. The r²SCAN structure and order were then found again, starting from that search's orbitals. A lower state may still exist, as in a larger cell. The crystal isn't compared with competing phases, since their orbitals weren't searched in that way. The ground state wasn't run with spin–orbit coupling."]}, "run_times": {"this_property": ["Our DFT code, r²SCAN single point with density of states (8 atoms, 7×7×7 k-mesh, 14×14×14 k-mesh for the density of states, spin-polarised): 2.1 min on 4 vCPUs (Intel Xeon)."]}}